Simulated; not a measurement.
{"formula": "KNaHgSe2", "space_group": "P2/c", "property": "electric field gradients and quadrupole couplings", "method": {"name": "r²SCAN+rVV10", "program": "dft", "known_error": "These runs use's own PAW data, which differ from the ground state's."}, "notes": ["The gradients are for atoms at rest. Vzz is the tensor's principal value of largest size. A coupling is the size of eQVzz/h, for the isotope's tabulated quadrupole moment Q (Stone, IAEA, INDC(NDS)-0833, 2021).", "Spin–orbit coupling is left out, which can move the gradients at and beside Hg. In our tests it moved some heavy elements' by next to nothing, and Bi's in Bi₂Se₃ by over half.", "We haven't compared a gradient at Hg with measurement, so the known error doesn't cover it.", "The remaining notes are on the crystal's structure and ground state.", "The gap in r²SCAN+rVV10 is typically 20 to 30% too narrow, by our tests."], "values": {"sites": {"K": {"Vzz_1e21_V_per_m2": 1.5, "asymmetry": 0.78, "isotope": "39K", "quadrupole_coupling_size_MHz": 2.19, "highest_NQR_line_MHz": 1.2}, "Na": {"Vzz_1e21_V_per_m2": 0.86, "asymmetry": 0.18, "isotope": "23Na", "quadrupole_coupling_size_MHz": 2.17, "highest_NQR_line_MHz": 1.09}, "Hg": {"Vzz_1e21_V_per_m2": -72.0, "asymmetry": 0.07, "Vzz_axis": "towards a neighbouring Se", "isotope": "201Hg", "quadrupole_coupling_size_MHz": 674, "highest_NQR_line_MHz": 337}, "Se": {"Vzz_1e21_V_per_m2": 35.8, "asymmetry": 0.02}}}, "structure": {"cell": {"a": 7.539, "b": 5.762, "c": 7.329, "beta": 104.52}, "sites": [["K", "2e", 0, 0.2916, 0.25], ["Na", "2f", 0.5, 0.9968, 0.25], ["Hg", "2b", 0.5, 0.5, 0], ["Se", "4g", 0.2452, 0.2267, 0.9327]], "relaxed_in": "r²SCAN+rVV10", "starting_structure": "a calculated one from the Alexandria database"}, "ground_state": {"method": "r²SCAN+rVV10", "program": "dft", "energy_above_hull_meV_per_atom": 15, "magnetic_order": "none"}, "notes_on_the_results": {"notes": ["Among the atoms of Hg, Vzz lies along 2 different directions."]}, "run_times": {"this_property": ["r²SCAN+rVV10 single point with electric field gradients (10 atoms, 120 k-points): 38 s on 4 vCPUs (Intel Xeon)."]}}